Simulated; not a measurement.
{"material": "amorphous Si₅₉Zr₂₂Al₁₉ oxynitride with 59% N", "family": "silicate glasses and oxynitrides", "design": {"base": "Si", "second": "Zr", "second_percent": 22, "third": "Al", "third_percent": 19, "fourth": null, "fourth_percent": 0, "nitrogen": 59}, "nominal_atomic_percent": {"Al": 7.69, "N": 35.12, "O": 24.41, "Si": 23.88, "Zr": 8.9}, "method": "The learned potential PET-MAD-S 1.6 cooled 6 melts of about 100 atoms (starting temperature 3800 to 4200 K) at 84 to 91 K/ps, with its pressure corrected to DFT's, to 45% of their starting temperature, and then to 300 K in a few ps. r²SCAN+rVV10 then relaxed each glass's atoms and volume at 0 K. Springs kept the hot anions from pairing. So fast a quench leaves more disorder than a real glass has, and the composition may really crystallise or unmix. VASP then calculated the cells in r²SCAN+rVV10 at one k-point, without spin. A cell counts as relaxed if no force is over 0.15 eV/Å. A learned potential proposes how the ions follow a strain or a field, and directions in which it slides are pinned. That can leave one cell's modulus a fifth too high. The moduli are Voigt's averages, an upper bound. Neighbours are counted within 1.32 times the cation's usual distance to its three nearest anions, and their means are over the cations. The mean bond length averages each kind of bond's median. The formation energy is from the elements' crystals and molecules, whose runs had their own cutoff and k-meshes, with no correction. The electrons' responses are plain r²SCAN's. The spectrum is of independent electrons on a finer mesh, with the empty bands raised by HSE06's shift. Tauc's line is fitted where α is 30,000 to 200,000 per cm, and no gap is given where it ends well below the cells' lowest transitions. The index is at 633 nm, from ε∞ in a finite field, with that spectrum's dispersion.", "check_against_measurements": {"summary": "Against measurements on dense films and bulk glasses of oxides and oxynitrides, this method's mean error, and its root-mean-square error in a change, were: density 1% low and 5% (45 cases); Young's modulus 18% low and 21% (29 cases); index 1% high and 3% (34 cases); dielectric constant κ 3% low and 37% (76 cases); Tauc gap 13% low and 23% (31 cases, and 1 with no value). Over amorphous materials of all sorts, they were 1% high and 2% for 50 bond lengths, and 1% high and 13% for 53 coordination numbers. No formation energy or thermal conductivity was compared.", "properties": {"density": {"bar": "met", "least_change_taken_as_resolved": "12%"}, "Young's modulus": {"bar": "missed, with an error in a change of 21% (23% among films), against a bar of 11% and 64% for predicting no change", "least_change_taken_as_resolved": "26%"}, "refractive index": {"bar": "missed, with an error in a change of 4.1% among films, against a bar of 3.5% and 19% for predicting no change", "least_change_taken_as_resolved": "7%"}, "dielectric constant κ": {"bar": "missed, with an error in a change of 37% (45% among films), against a bar of 15% and 90% for predicting no change", "least_change_taken_as_resolved": "45%"}, "Tauc gap": {"bar": "missed, with an error in a change of 23%, against a bar of 9% and 39% for predicting no change", "least_change_taken_as_resolved": "26%"}, "mean bond length": {"bar": "missed, with an error in a change of 2.7% among films, against a bar of 2% and 22% for predicting no change", "least_change_taken_as_resolved": "4%"}, "mean coordination number": {"bar": "missed, with an error in a change of 13% (15% among films), against a bar of 10% and 69% for predicting no change", "least_change_taken_as_resolved": "17%"}}}, "density_g_per_cm3": {"mean": 3.66, "standard_error": 0.026, "cells": 6}, "youngs_modulus_gpa": {"mean": 173.884, "standard_error": 4.951, "cells": 6}, "refractive_index": {"mean": 2.069, "standard_error": 0.007, "cells": 4}, "static_dielectric_constant": {"mean": 11.735, "standard_error": 0.27, "cells": 4}, "tauc_gap_ev": {"mean": 3.675, "standard_error": 0.03, "cells": 4}, "mean_coordination": {"mean": 4.488, "standard_error": 0.023, "cells": 6}, "mean_bond_length_angstrom": {"mean": 1.871, "standard_error": 0.004, "cells": 6}, "formation_energy_ev_per_atom": {"mean": -1.976, "standard_error": 0.008, "cells": 6}, "reuss_lower_bound_on_youngs_modulus_gpa": 163.704, "neighbours": {"Al": {"N": {"number": 2.543, "median_distance_angstrom": 1.886}, "O": {"number": 1.761, "median_distance_angstrom": 1.821}}, "N": {"Al": {"number": 0.557, "median_distance_angstrom": 1.886}, "Si": {"number": 1.843, "median_distance_angstrom": 1.727}, "Zr": {"number": 0.924, "median_distance_angstrom": 2.186}}, "O": {"Al": {"number": 0.555, "median_distance_angstrom": 1.821}, "Si": {"number": 1.301, "median_distance_angstrom": 1.659}, "Zr": {"number": 0.801, "median_distance_angstrom": 2.188}}, "Si": {"N": {"number": 2.706, "median_distance_angstrom": 1.727}, "O": {"number": 1.329, "median_distance_angstrom": 1.659}}, "Zr": {"N": {"number": 3.66, "median_distance_angstrom": 2.186}, "O": {"number": 2.208, "median_distance_angstrom": 2.188}}}, "spectrum": {"note": "Near and below the gap it includes the defect states that so fast a quench leaves.", "photon_energy_ev": [2.7, 3.2, 3.7, 4.2, 4.7, 5.2, 5.7, 6.2, 6.7], "epsilon_2": [0.0, 0.0, 0.069, 0.277, 0.822, 1.494, 2.162, 2.434, 2.729]}, "notes_on_the_results": {"remarks": ["HSE06's highest filled and lowest empty levels at Γ, which may be a defect's, lie 3.46, 3.75, 3.37, 3.66 eV apart in the cells. It puts the six levels on each side of the gap 0.95 eV further apart, on average, than r²SCAN does.", "Tauc's line is fitted to the cells' mean r²SCAN spectrum of independent electrons, raised by that much, where α is 30,000 to 200,000 cm⁻¹. α first reaches 10,000 cm⁻¹ at 3.90 eV and 100,000 cm⁻¹ at 4.85 eV.", "The cells' own indices are 2.065, 2.074, 2.051, 2.085, and those cells' mean density is 3.669 g/cm³."]}, "run_times": ["melt and quench on the learned potential PET-MAD-S 1.6 (with VASP's single points, to correct its pressure), 6 runs (96 to 104 atoms): 6,141 to 6,569 s each on 4 vCPUs (AMD EPYC).", "r²SCAN+rVV10 relaxation in VASP, 6 runs (96 to 104 atoms): 195 to 437 s each on 16 vCPUs (AMD EPYC, Intel Xeon).", "r²SCAN response to a field in VASP, 4 runs (99 to 101 atoms): 693 to 1,653 s each on 16 vCPUs (AMD EPYC, Intel Xeon).", "r²SCAN+rVV10 force constants in VASP, 4 runs (99 to 101 atoms): 460 to 560 s each on 16 vCPUs (AMD EPYC).", "r²SCAN+rVV10 elastic constants in VASP, 6 runs (96 to 104 atoms): 600 to 874 s each on 16 vCPUs (AMD EPYC, Intel Xeon).", "HSE06 levels in VASP, 4 runs (99 to 101 atoms): 108 to 190 s each on 16 vCPUs (AMD EPYC, Intel Xeon).", "r²SCAN optical spectrum in VASP, 4 runs (99 to 101 atoms): 365 to 657 s each on 16 vCPUs (AMD EPYC, Intel Xeon)."]}